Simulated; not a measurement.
{"formula": "Ca2RhCu", "space_group": "P2_1/m", "property": "relaxed structure and formation energy", "method": {"name": "r²SCAN", "program": "dft", "known_error": "On alloys and other crystals with few anions or none in our tests, it missed measured formation enthalpies by 0.05 eV per atom and volumes by 1.5% on average. Its competing phases and elements may have used any of our builds. Put on one zero, their energies agreed within 0.13 meV per atom in nine of ten, but about one magnetic run in fifty ended in another state."}, "notes": ["A learned potential took the relaxation's first steps, and DFT finished it. No distortion of lower symmetry was looked for, except any that an order of spins or orbitals brings, so the crystal may be unstable against one.", "The hull is built from a list of measured and predicted phases of these elements, in the same method. Most of those were relaxed by a learned potential and then loosely by DFT, which in a few left the potential's cell as it was.", "In our tests the cohesive energies of 22 transition metals missed by 0.4 eV per atom on average, and a compound carries its elements' errors in proportion.", "The states at the Fermi level are averaged over about 0.1 eV.", "A label such as Ca1 counts that element's sites, in the structure's order.", "The formation energy is relative to fcc Ca, fcc Rh and fcc Cu."], "values": {"formation_energy_eV_per_atom": -0.273, "energy_above_hull_meV_per_atom": 35, "cohesive_energy_eV_per_atom": 3.65, "band_gap_eV": 0.0, "states_at_fermi_level_per_eV_per_atom": 0.39, "unenhanced_sommerfeld_coefficient_mJ_per_K2_per_mol_of_atoms": 0.91, "density_g_per_cm3": 4.5, "volume_Å3_per_atom": 22.73, "magnetic_order": "none", "dimensions_of_bonding": 3, "is_polar": false, "nearest_neighbours_Å": {"Rh–Cu": 2.45, "Ca–Cu": 2.94}, "neighbours": {"Ca1": "4 Cu (1 at 2.94, 2 at 3.08 and 1 at 3.13 Å), 3 Rh (1 at 2.95 and 2 at 3.03 Å) and 6 Ca (2 at 3.60, 2 at 3.72 and 2 at 3.81 Å)", "Ca2": "3 Cu (1 at 2.97 and 2 at 3.08 Å), 4 Rh (1 at 3.00, 2 at 3.05 and 1 at 3.15 Å) and 6 Ca (2 at 3.65, 2 at 3.68 and 2 at 3.72 Å)", "Rh": "2 Cu at 2.45 Å (117° apart) and 7 Ca at 2.95 to 3.15 Å", "Cu": "2 Rh at 2.45 Å (117° apart) and 7 Ca at 2.94 to 3.13 Å"}, "lowest_mixture_of_other_formulas": [{"formula": "Ca5Rh2", "space_group": "C2/c", "share_of_atoms": 0.438, "formation_energy_eV_per_atom": -0.333, "structure_is_from": "Alexandria"}, {"formula": "Ca2RhCu3", "space_group": "R-3m", "share_of_atoms": 0.375, "formation_energy_eV_per_atom": -0.259, "structure_is_from": "Alexandria"}, {"formula": "CaRhCu", "space_group": "Imma", "share_of_atoms": 0.188, "formation_energy_eV_per_atom": -0.35, "structure_is_from": "Alexandria"}], "energy_above_that_mixture_meV_per_atom": 35}, "structure": {"cell": {"a": 5.661, "b": 4.18, "c": 8.123, "beta": 108.93}, "sites": [["Ca", "2e", 0.2025, 0.25, 0.4249], ["Ca", "2e", 0.7208, 0.25, 0.9336], ["Rh", "2e", 0.1633, 0.25, 0.7778], ["Cu", "2e", 0.6536, 0.25, 0.2812]], "relaxed_in": "r²SCAN", "before_relaxation": {"source": "a calculated one from the Alexandria database", "space_group": "P2_1/m", "cell": {"a": 5.709, "b": 4.214, "c": 8.159, "beta": 109.02}, "sites": [["Ca", "2e", 0.2014, 0.25, 0.4245], ["Ca", "2e", 0.7205, 0.25, 0.9337], ["Rh", "2e", 0.1589, 0.25, 0.7792], ["Cu", "2e", 0.6509, 0.25, 0.2829]]}}, "notes_on_the_results": {"notes": ["Another structure of this formula, one from the Materials Project in space group Fm-3m, lies 97 meV per atom above the crystal.", "No lower state came from starting with parallel or opposed spins."]}, "run_times": {"relaxation_and_ground_state": ["The learned potential PET-MAD, first guess at the structure, which DFT may not use (8 atoms): 13 s on 4 vCPUs (AMD EPYC).", "r²SCAN single point, 8 runs (8 atoms): from 13 s (200 k-points, light settings) to 40 s (200 k-points, spin-polarised, light settings) on 4 vCPUs (AMD EPYC), summing to 2.9 min.", "r²SCAN single point, 5 runs: from 8 s (8 atoms, 490 k-points) to 22 s (16 atoms, 120 k-points, spin-polarised, light settings) on 16 vCPUs (AMD EPYC), summing to 78 s.", "r²SCAN relaxation (8 atoms, 240 k-points, 4 steps): 11 s on 16 vCPUs (AMD EPYC).", "r²SCAN single point with band energies (8 atoms, 240 k-points, bands at 344 k-points): 11 s on 16 vCPUs (AMD EPYC).", "Together these used 39 vCPU-minutes."]}}